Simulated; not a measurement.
{"formula": "YAuGe", "space_group": "P6_3mc", "property": "relaxed structure and ground state", "method": {"name": "BEEF-vdW", "program": "VASP 6.6.1", "in_general": "The crystal is relaxed with density functional theory in VASP, a plane-wave PAW code, using BEEF-vdW, a nonlocal van der Waals functional that was trained on molecules, solids and surfaces, with spin. DFT starts from a learned potential's guess (PET-MAD or PET-OMat) where that lies near the starting structure, and from the starting structure too where the guess goes far. A few collinear magnetic orders are tried wherever a moment survives, and the relaxation keeps the starting symmetry unless such an order lowers it. All this is at 0 K, for perfectly ordered crystals, without zero-point energy, spin–orbit coupling or a Hubbard U. VASP gives the energies, forces and stresses, and our own optimiser moves the atoms and the cell, with the stress corrected for the finite cutoff."}, "structure": {"cell": {"a": 4.506, "c": 7.355}, "sites": [["Y", "2a", 0, 0, 0], ["Au", "2b", "1/3", "2/3", 0.2145], ["Ge", "2b", "1/3", "2/3", 0.7929]], "relaxed_in": "BEEF-vdW", "starting_structure": "a measured one from the Crystallography Open Database", "before_relaxation": {"space_group": "P6_3mc", "cell": {"a": 4.41, "c": 7.309}, "sites": [["Y", "2a", 0, 0, 0], ["Au", "2b", "1/3", "2/3", 0.2159], ["Ge", "2b", "1/3", "2/3", 0.7909]]}}, "values": {"volume_Å3_per_atom": 21.55, "density_g_per_cm3": 9.21, "formation_energy_eV_per_atom": -0.783, "band_gap_eV": 0.0, "magnetic_order": "none"}, "measured": ["Measured at an unlisted temperature: a = 4.410 Å and c = 7.309 Å (Schnelle et al., Journal of Physics Condensed Matter, 1997; COD 1510171). The relaxed volume is 5.1% larger. In the measured cell, the relaxed fractional coordinates put every atom within 0.02 Å of its measured place."], "notes_on_the_results": {"notes": ["Relaxed YAuGe: space group P6_3mc, 6 atoms in the primitive cell, 21.55 Å³ per atom, 9.21 g/cm³", "Neighbours: Y has 6 Ge (3 at 3.01 and 3 at 3.38 Å), 6 Au (3 at 3.04 and 3 at 3.34 Å) and 2 Y at 3.68 Å. Au has 4 Ge (3 at 2.66 and 1 at 3.10 Å) and 6 Y (3 at 3.04 and 3 at 3.34 Å). Ge has 4 Au (3 at 2.66 and 1 at 3.10 Å) and 6 Y (3 at 3.01 and 3 at 3.38 Å).", "Formation energy: −0.783 eV per atom, from hcp Y (space group P6_3/mmc), fcc Au (space group Fm-3m) and Ge (space group Fd-3m).", "Magnetism: no moments. No lower state came from starting with parallel spins.", "Band gap (BEEF-vdW): none, as the valence and conduction bands overlap, by at least 0.50 eV. The density of states at the Fermi level, averaged over about 0.1 eV, is 0.15 per eV per atom."]}, "run_times": {"this_calculation": ["VASP, BEEF-vdW single point, 4 runs (6 atoms): from 36 s (245 k-points, light settings) to 2.2 min (486 k-points) on 16 vCPUs (AMD EPYC), summing to 4.4 min.", "The learned potential PET-OMat, finite-difference Hessian to precondition DFT's relaxation (6 atoms): 8 s on 4 vCPUs (Intel Xeon).", "VASP, BEEF-vdW relaxation (6 atoms, 196 k-points, 4 steps): 3.6 min on 16 vCPUs (AMD EPYC).", "VASP, BEEF-vdW single point with band energies (6 atoms, 486 k-points, bands at 330 k-points): 4.9 min on 16 vCPUs (AMD EPYC).", "Together these used 3.5 vCPU-hours."]}}